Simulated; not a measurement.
{"series": "Ti(N(CH3)2)2(C2H4)Cl* → Ti(N(CH3)2)2Cl* + C2H4*, on the clean faces of conductors", "what_changes": "the face", "about": "These values are gathered from the members' own records, and the series may have further members that aren't given here. A pair of members is compared in the methods that have both. The methods disagree on it if two put it in opposite orders, each by more than any stated margin, and it's otherwise too close to tell if one is within that margin. Signs are counted likewise. A percentage is null where the mean size is within the margin. Agreement between methods doesn't show that they're right.", "quantities": [{"quantity": "the reaction's energy, in eV", "methods_and_checks": ["Plane-wave PAW DFT. rev-vdW-DF2 made the structures and vibrations, from starts that learned potentials proposed, and r²SCAN+rVV10, optB88-vdW and RPBE are single points on those structures. optB88-vdW is close kin to rev-vdW-DF2, so their agreement shows little, and RPBE has no dispersion, so it binds large fragments too weakly. A star marks what is adsorbed. Each fragment is alone in its cell on a clean face, where a film that grows is crowded and rough. Energies are electronic, with no zero-point energy unless they say so. Against 9 binding energies of H, O and small molecules on Ru, Rh and Ir, derived from measurements, the mean absolute error was 0.33 eV (29% of the mean size) in rev-vdW-DF2, 0.49 (43%) in r²SCAN+rVV10, 0.33 (29%) in optB88-vdW and 0.29 (25%) in RPBE. In rev-vdW-DF2, all of them were too strong. RPBE's error is mostly that of NH₃ and two alkanes, which it binds too weakly or not at all. In rev-vdW-DF2, 7 differences between them of over 0.2 eV (0.61 on average) were 25% off, and 100% had the right sign. So rev-vdW-DF2 missed our pass mark (0.2 eV and 25%, with differences under 50% off and 85% right in sign). Trends between faces are barely tested. No measured case had a halogen, a precursor or a large ligand, or was on Mo or a compound. In all 26 whole reactions that were checked against tabulated enthalpies (of metal halides, carbonyls and RuO₄), all four methods put the way from the gaseous precursor to the film too far uphill, by a mean 1.6 to 1.9 eV a molecule (47% to 57% of the mean size). Their spread doesn't show this error, and how it's shared among the steps is unknown."], "members": [{"member": "Al₃Ti(110)", "rev-vdW-DF2": -0.12, "r²SCAN+rVV10": -0.06, "optB88-vdW": -0.13, "RPBE": -0.33}, {"member": "γ-TiAl(110)", "rev-vdW-DF2": 0.03, "r²SCAN+rVV10": 0.04, "optB88-vdW": 0.13, "RPBE": 0.06}], "agreement": {"margin": 0.05, "all methods but RPBE": {"on_each_member's_sign": {"agree": 1, "disagree": 0, "too_close_to_tell": 1}, "on_each_pair's_order": {"agree": 1, "disagree": 0}}, "all methods": {"on_each_member's_sign": {"agree": 1, "disagree": 0, "too_close_to_tell": 1}, "on_each_pair's_order": {"agree": 1, "disagree": 0}}, "r²SCAN+rVV10 against rev-vdW-DF2": {"on_each_member's_sign": {"agree": 1, "disagree": 0, "too_close_to_tell": 1}, "on_each_pair's_order": {"agree": 1, "disagree": 0}, "mean_difference": 0.035, "mean_absolute_difference_as_percent_of_the_mean_size": 46.7, "mean_absolute_difference_in_changes_between_members_as_percent_of_their_mean_size": 33.3}, "optB88-vdW against rev-vdW-DF2": {"on_each_member's_sign": {"agree": 1, "disagree": 0, "too_close_to_tell": 1}, "on_each_pair's_order": {"agree": 1, "disagree": 0}, "mean_difference": 0.045, "mean_absolute_difference_as_percent_of_the_mean_size": 73.3, "mean_absolute_difference_in_changes_between_members_as_percent_of_their_mean_size": 73.3}, "RPBE against rev-vdW-DF2": {"on_each_member's_sign": {"agree": 1, "disagree": 0, "too_close_to_tell": 1}, "on_each_pair's_order": {"agree": 1, "disagree": 0}, "mean_difference": -0.09, "mean_absolute_difference_as_percent_of_the_mean_size": 160.0, "mean_absolute_difference_in_changes_between_members_as_percent_of_their_mean_size": 160.0}}}, {"quantity": "the barrier, as the rise from the reactants to the highest of them, the top and the products, in eV", "methods_and_checks": ["Plane-wave PAW DFT. rev-vdW-DF2 made the structures and vibrations, from starts that learned potentials proposed, and r²SCAN+rVV10, optB88-vdW and RPBE are single points on those structures. optB88-vdW is close kin to rev-vdW-DF2, so their agreement shows little, and RPBE has no dispersion, so it binds large fragments too weakly. A star marks what is adsorbed. Each fragment is alone in its cell on a clean face, where a film that grows is crowded and rough. Energies are electronic, with no zero-point energy unless they say so. Against 15 barriers of small molecules on Ru, Rh, Ir and NiAl, derived from measurements (three are those of functionals that match molecular beams, one of them RPBE), the mean absolute error was 0.41 eV (46% of the mean size) in rev-vdW-DF2, 0.50 (55%) in r²SCAN+rVV10, 0.35 (39%) in optB88-vdW and 0.16 (18%) in RPBE. On average rev-vdW-DF2 put the 7 from the gas 0.56 eV (77%) too low, the 5 splittings on the surface 0.29 eV (31%) too low and the 3 recombinations 0.28 eV (22%) too high. In rev-vdW-DF2, 29 differences between them of over 0.2 eV (0.87 on average) were 58% off, and 86% had the right sign. So rev-vdW-DF2 missed our pass mark (0.2 eV and 25%, with differences under 50% off and 85% right in sign). RPBE met it. Trends between faces are barely tested. No measured case had a halogen, a precursor or a large ligand, or was on Mo or a silicide. In all 26 whole reactions that were checked against tabulated enthalpies (of metal halides, carbonyls and RuO₄), all four methods put the way from the gaseous precursor to the film too far uphill, by a mean 1.6 to 1.9 eV a molecule (47% to 57% of the mean size). Their spread doesn't show this error, and how it's shared among the steps is unknown."], "members": [{"member": "Al₃Ti(110)", "note": "The reactants are still whole on both sides of this saddle, so it only changes how they're bound.", "rev-vdW-DF2": 0.61, "r²SCAN+rVV10": 0.62, "optB88-vdW": 0.61, "RPBE": 0.55}, {"member": "γ-TiAl(110)", "note": "The top has a moment, but r²SCAN+rVV10 would make the whole slab a magnet. So that method ran without spin, and its energy includes rev-vdW-DF2's change with spin, of -0.00 eV. The top has a moment in RPBE that differs from rev-vdW-DF2's by over 2 μB, so that energy may include the slab's own magnetism. The top had the program's warning on its electronic state: unconfirmed state.", "r²SCAN+rVV10": 0.74, "optB88-vdW": 0.6, "RPBE": 0.42}]}]}